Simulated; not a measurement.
{"formula": "PdSe6Br2", "space_group": "P-1", "property": "Seebeck coefficient against doping and temperature", "of": {"carriers": "electrons"}, "method": {"name": "Boltzmann equation at a constant relaxation time, on r²SCAN's bands with spin–orbit coupling and without rVV10", "program": "The DFT code and BoltzTraP2 26.3.1", "known_error": "In our tests on 18 doped crystals with gaps under 1 eV in r²SCAN, it missed 76 measured coefficients by 24 μV/K in the median, and nine in ten by under 100."}, "notes": ["BoltzTraP2 interpolated the bands from 624 k-points that symmetry leaves distinct, and misses further points near the edges by about 1 meV.", "Each mass is that of one parabolic band with as many electrons and the same conductivity or Seebeck coefficient. Those are of the electrons alone, and count the undoped crystal's own among them.", "While one sign of carrier conducts, the coefficient depends on how the relaxation time changes with energy, and not on its length. The second set of values has scattering in proportion to the density of states, which in doped crystals missed measurements by more, nearly always falling short, and sometimes had the wrong sign.", "The highest power factor is sought among the dopings of 10¹⁷ to 10²¹ per cm³ that give the coefficient the carriers' own sign, and leave the Fermi level within 0.5 eV of the gap.", "Doping only moves the Fermi level in the static crystal's bands, which is crude at 10²¹ per cm³. Phonon drag and polarons are left out, and whether the crystal can be so doped or so heated isn't calculated."], "caution": "Some of these results are doubtful; see the notes after them.", "structure": {"cell": {"a": 4.367, "b": 7.592, "c": 8.025, "alpha": 66.25, "beta": 87.29, "gamma": 80.66}, "sites": [["Pd", "1a", 0, 0, 0], ["Se", "2i", 0.065, 0.5177, 0.7607], ["Se", "2i", 0.156, 0.73, 0.2859], ["Se", "2i", 0.1749, 0.2142, 0.4879], ["Br", "2i", 0.4026, 0.831, 0.8674]], "relaxed_in": "r²SCAN+rVV10", "starting_structure": "a calculated one from the Materials Project"}, "values": {"net_doping_per_cm3": [1e+18, 1e+19, 1e+20, 1e+21], "seebeck_coefficient_microvolt_per_K": {"300 K": [-648, -450, -255, -87], "600 K": [-717, -520, -323, -129], "900 K": [-342, -529, -350, -149]}, "seebeck_coefficient_with_scattering_by_density_of_states_microvolt_per_K": {"300 K": [-604, -407, -213, -57], "600 K": [-679, -485, -289, -106], "900 K": [-90, -487, -328, -137]}, "seebeck_coefficient_by_axis_microvolt_per_K": {"best conducting": {"300 K": [-640, -442, -247, -80], "600 K": [-710, -512, -314, -121], "900 K": [-539, -533, -342, -141]}, "second": {"300 K": [-705, -507, -309, -117], "600 K": [-757, -562, -363, -159], "900 K": [-199, -548, -382, -177]}, "third": {"300 K": [-688, -490, -295, -108], "600 K": [-724, -548, -350, -145], "900 K": [406, -385, -366, -163]}}, "conductivity_over_relaxation_time_1e18_per_ohm_m_s": {"300 K": [0.029, 0.29, 2.9, 26], "600 K": [0.025, 0.25, 2.5, 22], "900 K": [0.056, 0.22, 2.1, 19]}, "conductivity_over_relaxation_time_by_axis_1e18_per_ohm_m_s": {"best conducting": {"300 K": [0.076, 0.76, 7.5, 62], "600 K": [0.062, 0.61, 6.0, 52], "900 K": [0.11, 0.51, 4.9, 43]}, "second": {"300 K": [0.0085, 0.085, 0.9, 12], "600 K": [0.011, 0.11, 1.1, 12], "900 K": [0.035, 0.11, 1.1, 11]}, "third": {"300 K": [0.0022, 0.022, 0.22, 2.9], "600 K": [0.0025, 0.025, 0.25, 2.5], "900 K": [0.022, 0.027, 0.23, 2.2]}}, "undoped_seebeck_coefficient_microvolt_per_K": {"600 K": -212, "900 K": -162}, "undoped_seebeck_coefficient_with_scattering_by_density_of_states_microvolt_per_K": {"600 K": 263, "900 K": 102}, "undoped_seebeck_coefficient_by_axis_microvolt_per_K": {"best conducting": {"600 K": -637, "900 K": -444}, "second": {"600 K": 241, "900 K": 32}, "third": {"600 K": 565, "900 K": 462}}, "undoped_conductivity_over_relaxation_time_1e18_per_ohm_m_s": {"600 K": 0.0015, "900 K": 0.049}, "undoped_conductivity_over_relaxation_time_by_axis_1e18_per_ohm_m_s": {"best conducting": {"600 K": 0.0027, "900 K": 0.086}, "second": {"600 K": 0.001, "900 K": 0.034}, "third": {"600 K": 0.00086, "900 K": 0.028}}, "undoped_carriers_of_each_sign_per_cm3": {"600 K": 3.6e+16, "900 K": 1.4e+18}, "fermi_level_above_the_conduction_band_bottom_eV": {"300 K": [-0.14, -0.08, -0.01, 0.09], "600 K": [-0.32, -0.2, -0.08, 0.07], "900 K": [-0.47, -0.35, -0.17, 0.04]}, "conductivity_mass_in_electron_masses": {"300 K": [0.97, 0.97, 0.98, 1.1], "600 K": [1.1, 1.1, 1.1, 1.3], "900 K": [1.3, 1.3, 1.4, 1.5]}, "seebeck_mass_in_electron_masses": {"300 K": [3.3, 3.3, 3.3, 3.1], "600 K": [2.9, 2.9, 2.8, 2.5], "900 K": [2.4, 2.4, 2.3, 2.0]}, "highest_power_factor_over_relaxation_time_1e10_W_per_m_K2_s": {"300 K": 24, "600 K": 41, "900 K": 44}, "doping_at_that_power_factor_per_cm3": {"300 K": 4e+20, "600 K": 5e+20, "900 K": 6e+20}, "seebeck_coefficient_at_that_power_factor_microvolt_per_K": {"300 K": -150, "600 K": -180, "900 K": -190}, "gap_of_these_bands_eV": 0.93}, "ground_state": {"method": "r²SCAN+rVV10", "program": "dft", "energy_above_hull_meV_per_atom": 4, "magnetic_order": "none"}, "notes_on_the_results": {"notes": ["The undoped crystal's own electrons and holes change the coefficient by 10 μV/K or more up to 10¹⁹ per cm³ at 900 K, and the second set's often at heavier doping and lower temperature too. Those values hang on the gap, and on giving electrons and holes the same relaxation time. r²SCAN usually makes a gap too narrow. HSE06 gives these bands a gap of 1.60 eV.", "The bands have a gap of 0.93 eV, against a gap of 0.95 eV without spin–orbit coupling.", "Within 0.3 eV of their bottom, the conduction bands have minima at the zone-boundary point k = (0.5, 0.5, 0.5) (one valley) and at a point near k = (0.12, 0.33, −0.21) (2 valleys, 0.07 eV higher). Here k is in the reciprocal axes of the conventional cell. Valleys with a barrier of under 15 meV between them count as one.", "The undoped values hang on the gap, and the coefficient above all on the assumption that electrons and holes have the same relaxation time. At 600 and 900 K the two sets disagree even in its sign, so the bands alone don't settle it. At 600 K they hold only for a perfect crystal, since a real one's defects can outnumber so few carriers. At 300 K the gap is too wide for the sums to give them.", "The values without an axis are for grains of all orientations side by side. In so low a symmetry the axes are the conductivity's principal ones, which are found anew at each doping and temperature. It can conduct under 5% as well along the third as it does at best, so the coefficient there is of little use, and a few carriers of the other sign can set it.", "The remaining notes are on the crystal's structure and ground state.", "In our tests on compounds of Rh, Ir, Pd, Pt or Au with oxygen or a halogen, so narrow a gap in r²SCAN+rVV10 was typically 45 to 65% narrower than HSE06's, which may itself be too wide."]}, "run_times": {"this_property": ["r²SCAN single point (9 atoms, 48 k-points): 9 s on 4 vCPUs (AMD EPYC).", "r²SCAN single point (9 atoms, 180 k-points): 11 s on 16 vCPUs (AMD EPYC).", "r²SCAN single point with band energies, 3 runs (9 atoms, 96 k-points): from 11 s (bands at 53 k-points) to 15 s (bands at 288 k-points) on 16 vCPUs (AMD EPYC), summing to 37 s.", "r²SCAN+SOC single point with band energies, 4 runs (9 atoms, 96 k-points): from 39 s (bands at 91 k-points) to 2.1 min (bands at 266 k-points) on 16 vCPUs (Intel Xeon), summing to 4.7 min.", "BoltzTraP2, band interpolation and Boltzmann transport (9 atoms, 9 bands, 624 irreducible k-points): 12 s on 4 vCPUs (AMD EPYC).", "BoltzTraP2, band interpolation and search for valleys (9 atoms, 9 bands, 624 irreducible k-points): 7 s on 4 vCPUs (AMD EPYC).", "Together these used 90 vCPU-minutes."]}}